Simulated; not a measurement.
{"formula": "Ni6In2N", "space_group": "P4/mmm", "property": "Bader charges", "method": {"name": "r²SCAN, with Bader's analysis of the density", "program": "our DFT code", "known_error": "In our tests on over 100 crystals, our DFT code's and VASP's mean charges of an element differed by 0.01 e in the median, and by about 0.3 e at most, in perchlorates, where our DFT code's match a calculation with all the electrons."}, "notes": ["Sites are numbered by element in the order of the structure's list, and are given only where an element's atoms differ by 0.05 e or more.", "A Bader charge is not an oxidation state: in a salt it's usually smaller, and in an alloy it also counts how the atoms share the space.", "Our own script averages the atoms' charges, and gives any maximum of the density on a bond between two like atoms of a non-metal or metalloid to those atoms.", "Electrons between the atoms, as in an electride, count as an atom's unless the density has a maximum there."], "caution": "The crystal's structure or ground state is in some doubt; see the notes after the results.", "structure": {"cell": {"a": 3.78, "c": 7.525}, "sites": [["Ni", "2e", 0, 0.5, 0.5], ["Ni", "2f", 0, 0.5, 0], ["Ni", "2g", 0, 0, 0.253], ["In", "2h", 0.5, 0.5, 0.263], ["N", "1a", 0, 0, 0]], "relaxed_in": "r²SCAN", "starting_structure": "a calculated one, made by putting other elements into a structure from the Materials Project or the Crystallography Open Database and relaxing it with the learned potential PET-OMat"}, "values": {"mean_charges_e": {"Ni": 0.04, "In": 0.5, "N": -1.23}, "charges_of_unlike_sites_e": {"Ni1": -0.19, "Ni2": 0.27, "Ni3": 0.03}, "mean_basin_volumes_Å3": {"Ni": 11.6, "In": 15.0, "N": 7.9}}, "ground_state": {"method": "r²SCAN", "program": "our DFT code", "energy_above_hull_meV_per_atom": 38, "magnetic_order": "none"}, "notes_on_the_results": {"notes": ["The remaining notes are on the crystal's structure and ground state.", "Another structure of this formula, one from Alexandria in space group Fm-3m, lies 22 meV per atom below the crystal."]}, "run_times": {"this_property": ["Our DFT code, r²SCAN single point with Bader charges (9 atoms, 810 k-points): 39 s on 4 vCPUs (AMD EPYC)."]}}